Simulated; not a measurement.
{"formula": "CrMnFe", "space_group": "I4mm", "property": "magnetocrystalline anisotropy and orbital moments", "method": {"name": "r²SCAN with spin–orbit coupling, in the projected form, by second variation, summed by tetrahedra", "program": "dft", "known_error": "On 20 ferromagnetic metals in our tests, given their measured structures and orders, it had the measured easy direction for 16 and the anisotropy constant within a factor of two for 10, but another order can reverse its sign. r²SCAN has no unique form for spins that can tilt. On 60 random magnets with small cells, in the DFT code but with smearing, older PAW data and coarser k-meshes, the spin–orbit part in its multicollinear form, which we trust less, differed from the projected form's by a median of 21%, and had the other sign for 6. In the projected form, second variation came within 10% of self-consistent runs for 56 of the 58 of those that had both."}, "notes": ["In the calculated order, spins are opposed in all of the Cr–Fe pairs at 2.51 Å and in all of the Cr–Mn pairs at 2.54 Å. The real crystal's pattern can be another.", "The anisotropy is for 0 K, and includes the dipolar energy. We haven't tested the orbital moments against measurements.", "The remaining notes are on the crystal's structure and ground state.", "r²SCAN puts the magnetic metals Cr, Fe and Co too low in energy beside many of their compounds, so one that has been made can seem unstable, most of all where that element is among its competing phases.", "r²SCAN can give a metal moments that are too large, or that the real one lacks, and can choose the wrong order.", "r²SCAN's large moments on Mn made several metals' volumes over 5% too large in our tests."], "structure": {"cell": {"a": 2.937, "c": 8.793}, "sites": [["Cr", "2a", 0, 0, 0], ["Mn", "2a", 0, 0, 0.3332], ["Fe", "2a", 0, 0, 0.6609]], "relaxed_in": "r²SCAN", "starting_structure": "a calculated one from the Alexandria database"}, "values": {"anisotropy_constant_MJ_per_m3": -1.73, "anisotropy_energy_meV_per_magnetic_atom": -0.14, "easy_plane_at_right_angles_to": "c", "direction_is_clear_of_the_k_point_error": true, "field_that_turns_it_out_of_the_plane_T": 4.0, "spin_magnetisation_T": 1.08, "orbital_moments_μB": {"spins along c": {"Cr": -0.011, "Mn": 0.008, "Fe": 0.043}, "spins along a": {"Cr": -0.015, "Mn": 0.01, "Fe": 0.046}}}, "ground_state": {"method": "r²SCAN", "program": "dft", "energy_above_hull_meV_per_atom": 95, "magnetic_order": "ferrimagnetic"}, "notes_on_the_results": {"notes": ["Spin–orbit coupling is added to the collinear state by second variation. In r²SCAN the spin moments within atomic spheres are Cr −2.33, Mn 3.28, Fe 2.81 μB. The magnetic atoms are taken to be those of Cr, Mn and Fe.", "The spins lie in the plane at right angles to c. Along c they cost 0.136 meV per magnetic atom more, so K = −1.73 MJ/m³, to within about 0.05 from the k-points and how they are summed.", "In meV per magnetic atom, the energy along a less that along c is made of −0.087 from spin–orbit coupling in second variation with smearing, −0.006 from removing the smearing and −0.044 from the dipolar fields between the atoms (without a sample's shape). Half the change in each element's spin–orbit energy is Cr −0.034, Mn −0.021, Fe −0.031. That splits what two elements cause together equally between them, and would add up to the first part if second order were exact.", "Orbital moments are means over a site's atoms, projected on orthogonalised (Löwdin) atomic orbitals, in second variation, and positive where parallel to the atom's spin.", "As a magnet it has no easy axis, and so no magnetic hardness.", "The dipolar part is summed over the spin density of the run without spin–orbit coupling. It leaves out each atom's field on itself, taking an atom to be all the points that lie nearest to it. With touching spheres as the atoms, it would be −0.042 meV per magnetic atom, in place of −0.044.", "In its projected form, r²SCAN sees the spin density only along the direction that is being tested, so a tilt of the spins away from that direction has no exchange field.", "The finest k-mesh has 30,375 points. The directions' energies are summed on it by tetrahedra, which have no smearing but converge more slowly with the k-mesh. The density, the spin and orbital moments and the elements' shares have a Gaussian smearing of 0.1 eV. The PAW data and the cutoff, of 561 eV, are the defaults of the DFT code."]}, "run_times": {"this_property": ["r²SCAN single point (3 atoms, 1,125 k-points, spin-polarised): 15 s on 4 vCPUs (Intel Xeon).", "NumPy and SciPy, dipolar sum over the spin density: 2 s on 4 vCPUs (Intel Xeon).", "r²SCAN single point with force-theorem magnetic anisotropy, continued from the converged state, 2 runs (3 atoms, 1,125 k-points, spin-polarised): 1.7 min (9,000-point k-mesh for the non-self-consistent bands) and 3.9 min (30,375-point k-mesh for the non-self-consistent bands) on 4 vCPUs (Intel Xeon).", "Together these used 23 vCPU-minutes."]}}